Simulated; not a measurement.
{"formula": "MgCu2Au", "space_group": "Pmmn", "property": "relaxed structure and formation energy", "method": {"name": "r²SCAN", "program": "our DFT code", "known_error": "On alloys and other crystals with few anions or none in our tests, it missed measured formation enthalpies by 0.05 eV per atom and volumes by 1.5% on average. Its competing phases and elements may have used any of our builds. Put on one zero, their energies agreed within 0.13 meV per atom in nine of ten, but about one magnetic run in fifty ended in another state."}, "notes": ["A learned potential took the relaxation's first steps, and DFT finished it. No distortion of lower symmetry was looked for, except any that an order of spins or orbitals brings, so the crystal may be unstable against one.", "The values with spin–orbit coupling rest on a further run, with no atom moved. All the others leave it out. In our tests on six compounds, our DFT code and VASP differed by 0.01 eV per atom on average in the coupling's effect on the formation energy.", "The hull is built from a list of measured and predicted phases of these elements, in the same method. Most of those were relaxed by a learned potential and then loosely by DFT, which in a few left the potential's cell as it was.", "In our tests the cohesive energies of 22 transition metals missed by 0.4 eV per atom on average, and a compound carries its elements' errors in proportion.", "The states at the Fermi level are averaged over about 0.1 eV.", "The formation energy is relative to hcp Mg, fcc Cu and fcc Au.", "Our list of phases has no other structure of this formula, so none was compared."], "structure": {"origin_choice": 2, "cell": {"a": 4.432, "b": 5.484, "c": 4.738}, "sites": [["Mg", "2a", 0.25, 0.25, 0.1626], ["Cu", "4e", 0.25, 0.5007, 0.6591], ["Au", "2b", 0.25, 0.75, 0.1807]], "relaxed_in": "r²SCAN", "before_relaxation": {"source": "a calculated one from the Open Quantum Materials Database", "space_group": "Pmmn", "origin_choice": 2, "cell": {"a": 4.479, "b": 5.527, "c": 4.776}, "sites": [["Mg", "2a", 0.25, 0.25, 0.1632], ["Cu", "4e", 0.25, 0.5012, 0.6599], ["Au", "2b", 0.25, 0.75, 0.1794]]}}, "values": {"formation_energy_eV_per_atom": -0.213, "energy_above_hull_meV_per_atom": 92, "cohesive_energy_eV_per_atom": 3.44, "band_gap_eV": 0.0, "states_at_fermi_level_per_eV_per_atom": 0.28, "unenhanced_sommerfeld_coefficient_mJ_per_K2_per_mol_of_atoms": 0.65, "density_g_per_cm3": 10.05, "volume_Å3_per_atom": 14.4, "magnetic_order": "none", "formation_energy_with_spin_orbit_eV_per_atom": -0.226, "band_gap_with_spin_orbit_eV": 0.0, "states_at_fermi_level_with_spin_orbit_per_eV_per_atom": 0.27, "dimensions_of_bonding": 3, "is_polar": false, "nearest_neighbours_Å": {"Cu–Au": 2.65, "Mg–Cu": 2.72}, "neighbours": {"Mg": "8 Cu (2 at 2.72, 4 at 2.74 and 2 at 2.75 Å) and 4 Au (2 at 2.74 and 2 at 2.75 Å) [anticuboctahedron]", "Cu": "4 Au (1 at 2.65, 2 at 2.72 and 1 at 2.82 Å), 4 Cu (2 at 2.68, 1 at 2.73 and 1 at 2.75 Å) and 4 Mg (1 at 2.72, 2 at 2.74 and 1 at 2.75 Å) [anticuboctahedron]", "Au": "8 Cu (2 at 2.65, 4 at 2.72 and 2 at 2.82 Å) and 4 Mg (2 at 2.74 and 2 at 2.75 Å) [anticuboctahedron]"}, "shortest_distances_of_other_pairs_Å": {"Mg–Mg": 3.85, "Au–Au": 3.92}, "lowest_mixture_of_other_formulas": [{"formula": "MgAu", "space_group": "Pm-3m", "share_of_atoms": 0.5, "formation_energy_eV_per_atom": -0.61, "structure_is_from": "the Materials Project"}, {"formula": "Cu", "share_of_atoms": 0.5}], "energy_above_that_mixture_meV_per_atom": 92}, "notes_on_the_results": {"notes": ["No lower state came from starting with parallel spins."]}, "run_times": {"relaxation_and_ground_state": ["The learned potential PET-MAD, first guess at the structure, which DFT may not use (8 atoms): 14 s on 4 vCPUs (AMD EPYC).", "Our DFT code, r²SCAN single point, 5 runs (8 atoms): from 9 s (96 k-points, spin-polarised) to 19 s (300 k-points, spin-polarised, light settings) on 4 vCPUs, summing to 71 s.", "Our DFT code, r²SCAN relaxation, 2 runs (8 atoms): 12 s (336 k-points, 6 steps) and 14 s (784 k-points, 4 steps) on 16 vCPUs (AMD EPYC).", "Our DFT code, r²SCAN single point with band energies (8 atoms, 360 k-points, bands at 320 k-points): 9 s on 16 vCPUs (AMD EPYC).", "Our DFT code, r²SCAN single point with density of states (8 atoms, 192 k-points, 1,536-point k-mesh for the density of states): 12 s on 16 vCPUs (AMD EPYC).", "Our DFT code, r²SCAN+SOC single point with density of states (8 atoms, 192 k-points, 1,536-point k-mesh for the density of states): 31 s on 16 vCPUs (AMD EPYC).", "Together these used 26 vCPU-minutes."]}}